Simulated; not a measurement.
{"formula": "CaRu2SiC", "space_group": "Cmcm", "property": "Bader charges", "method": {"name": "r²SCAN, with Bader's analysis of the density", "program": "our DFT code", "known_error": "In our tests on over 100 crystals, our DFT code's and VASP's mean charges of an element differed by 0.01 e in the median, and by about 0.3 e at most, in perchlorates, where our DFT code's match a calculation with all the electrons."}, "notes": ["A Bader charge is not an oxidation state: in a salt it's usually smaller, and in an alloy it also counts how the atoms share the space.", "Our own script averages the atoms' charges, and gives any maximum of the density on a bond between two like atoms of a non-metal or metalloid to those atoms.", "Electrons between the atoms, as in an electride, count as an atom's unless the density has a maximum there."], "values": {"mean_charges_e": {"Ca": 1.43, "Ru": -0.32, "Si": 0.19, "C": -0.98}, "mean_basin_volumes_Å3": {"Ca": 12.2, "Ru": 18.0, "Si": 14.4, "C": 13.0}}, "structure": {"cell": {"a": 3.856, "b": 10.969, "c": 7.14}, "sites": [["Ca", "4c", 0, 0.4545, 0.25], ["Ru", "8f", 0, 0.1642, 0.0553], ["Si", "4c", 0, 0.7291, 0.25], ["C", "4a", 0, 0, 0]], "relaxed_in": "r²SCAN", "starting_structure": "a calculated one, made by putting other elements into a structure from the Materials Project or the Crystallography Open Database and relaxing it with the learned potential PET-OMat"}, "ground_state": {"method": "r²SCAN", "program": "our DFT code", "energy_above_hull_meV_per_atom": 4, "magnetic_order": "none"}, "run_times": {"this_property": ["Our DFT code, r²SCAN single point with Bader charges (10 atoms, 600 k-points): 33 s on 4 vCPUs (AMD EPYC)."]}}